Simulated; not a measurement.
{"formula": "CoAs2Te2O10", "space_group": "P-1", "property": "effective masses", "method": {"name": "r²SCAN+U without spin–orbit coupling or phonons, as the bare bands' conductivity masses, averaged over each edge's carriers at 300 K", "program": "The DFT code and BoltzTraP2 26.3.1"}, "notes": ["A carrier's mass is the harmonic mean over directions.", "The distance to the next band is the least at one k-point, among the states within 0.1 eV of the edge.", "Spin–orbit coupling on its heavy atoms can change the masses markedly.", "The moments are held in their order, which a real crystal may have lost at 300 K. Another order, even of nearly the same energy, can halve or double a heavy mass.", "These masses can depend strongly on the U, and with the same U two codes differed by a quarter in one of our tests. Real carriers in such a crystal may hop as small polarons, which are left out.", "The remaining notes are on the crystal's structure and ground state.", "In our tests on oxides, the gap in r²SCAN with a U missed measured ones by 0.5 eV on average, and was about as often too wide as too narrow.", "r²SCAN+U can choose the wrong magnetic order, or give one to a crystal that really has none."], "caution": "Some of these results are doubtful; see the notes after them.", "values": {"electron_mass_mₑ": 0.91, "electron_masses_by_direction_mₑ": {"at 10° from c": 0.59, "at 12° from the normal to the ac plane": 0.92, "at 10° from the normal to the bc plane": 2.1}, "electron_density_of_states_mass_mₑ": 1.1, "effective_density_of_conduction_states_at_300_K_per_cm3": 3e+19, "distance_to_the_next_conduction_band_of_its_spin_eV": 0.01, "hole_mass_mₑ": 12, "hole_masses_by_direction_mₑ": {"at 19° from a": 8.0, "at 13° from [1−1−1]": 11, "at 14° from [01−1]": 29}, "hole_density_of_states_mass_mₑ": 7.7, "effective_density_of_valence_states_at_300_K_per_cm3": 5.4e+20, "distance_to_the_next_valence_band_of_its_spin_eV": 0.0}, "structure": {"cell": {"a": 4.759, "b": 6.27, "c": 6.301, "alpha": 88.6, "beta": 68.58, "gamma": 74.76}, "sites": [["Co", "1a", 0, 0, 0], ["As", "2i", 0.3369, 0.8881, 0.3994], ["Te", "2i", 0.262, 0.4106, 0.1947], ["O", "2i", 0.0144, 0.0299, 0.3116], ["O", "2i", 0.2645, 0.62, 0.4171], ["O", "2i", 0.2899, 0.6508, 0.9597], ["O", "2i", 0.358, 0.1673, 0.8693], ["O", "2i", 0.4067, 0.1727, 0.4303]], "relaxed_in": "r²SCAN+U (U = 2.3 eV on Co)", "starting_structure": "a calculated one from the Open Quantum Materials Database"}, "ground_state": {"method": "r²SCAN+U", "program": "dft", "energy_above_hull_meV_per_atom": 62, "magnetic_order": "antiferromagnetic"}, "notes_on_the_results": {"notes": ["The magnetic cell is twice as large as the crystal's primitive cell. That folds the bands, so the next band can be the same one, brought from another wavevector."], "on_the_method": {"known_error": "We have no test on magnets or on bands as narrow as its holes', whose masses depend strongly on the functional and the U, and whose real carriers often hop as small polarons."}}, "run_times": {"this_property": ["r²SCAN+U single point with band energies, 5 runs (30 atoms, 120 k-points, spin-polarised): from 63 s (bands at 85 k-points) to 2.9 min (bands at 320 k-points) on 16 vCPUs (AMD EPYC), summing to 10 min.", "BoltzTraP2, band interpolation and Boltzmann transport (30 atoms, 12 bands, 602 irreducible k-points): 11 s on 4 vCPUs (AMD EPYC).", "Together these used 2.8 vCPU-hours."]}}